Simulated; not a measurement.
{"formula": "MgV6O15", "space_group": "Cm", "property": "surface energy and work function", "of": {"face": "(2 0 1)", "terminations": ["MgO, with O at 0.61 Å beneath it as cut", "O, with V at 0.63 Å beneath it as cut"]}, "method": {"name": "r²SCAN on a slab", "program": "dft", "known_error": "In our r²SCAN tests on four faces of Fe and Ni, work functions were 0.25 to 1.0 eV too low, and Fe's mean surface energy matched measurement; other magnets' are untested."}, "notes": ["The slab was started in the crystal's magnetic order, and no other was tried at the face.", "The surface stress is rough: in our test on one face of a metal, it went from 0.8 to 1.9 N/m with the mesh and the thickness.", "The moments are sizes, for each element's outermost atoms, however deep those lie. Each is within a sphere whose radius is about 0.4 of its atom's shortest bond, so a change in that bond at the face changes the value by that alone.", "The cut breaks 7.6 V–O (2.05 to 2.39 Å) and 1.9 Mg–O (1.95 Å) bonds per nm², besides 1.9 Mg–O (2.67 Å) contacts, for the two new faces together.", "The slab's two sides differ, so its energy and stress are their means, and any pair of numbers is in the order of the terminations.", "The slab's atoms weren't shaken in DFT, so any distortion that orders the orbitals at the face may have been missed. In our tests with a U on six faces whose ions have a choice of orbitals, shaking lowered two surface energies, by 12 and 23%.", "The slab is bare and stoichiometric. A learned potential (PET-OMat) chose its cut and starting positions, from which r²SCAN relaxed it, with its middle held. A reconstruction may have been missed, and no other thickness was tried.", "The remaining notes are on the crystal's structure and ground state.", "Without a U, r²SCAN can turn an insulating oxide or halide with moments into a metal.", "r²SCAN can give a metal moments that are too large, or that the real one lacks, and can choose the wrong order."], "caution": "Some of these results are doubtful; see the notes after them.", "structure": {"cell": {"a": 15.213, "b": 3.617, "c": 10.192, "beta": 107.85}, "sites": [["Mg", "2a", -0.0043, 0, 0.0029], ["V", "2a", 0.089, 0, 0.5738], ["V", "2a", 0.1473, 0, 0.2724], ["V", "2a", 0.3033, 0, 0.5558], ["V", "2a", 0.5372, 0, 0.7764], ["V", "2a", 0.7192, 0, 0.0878], ["V", "2a", 0.7627, 0, 0.7814], ["O", "2a", 0.0357, 0, 0.204], ["O", "2a", 0.058, 0, 0.7595], ["O", "2a", 0.1631, 0, 0.4619], ["O", "2a", 0.1798, 0, 0.0969], ["O", "2a", 0.241, 0, 0.7356], ["O", "2a", 0.3156, 0, 0.4072], ["O", "2a", 0.4269, 0, 0.6749], ["O", "2a", 0.5275, 0, 0.9429], ["O", "2a", 0.6092, 0, 0.6368], ["O", "2a", 0.6802, 0, 0.2563], ["O", "2a", 0.6929, 0, 0.9024], ["O", "2a", 0.7917, 0, 0.6032], ["O", "2a", 0.8271, 0, 0.1407], ["O", "2a", 0.866, 0, 0.8899], ["O", "2a", 0.9898, 0, 0.4681]], "relaxed_in": "r²SCAN", "starting_structure": "a calculated one from the Materials Project", "slab": {"atoms": 66, "thickness_A": 15.3, "surface_cell": {"a": 3.62, "b": 14.58, "gamma": 97.1}}}, "values": {"mean_surface_energy_J_per_m2": 0.37, "work_function_eV": [4.72, 6.39], "mean_tensile_surface_stress_averaged_over_directions_N_per_m": 0.3, "outer_atoms_move_out_from_slab_middle_A": [{"O": 0.2, "Mg": -0.18}, {"O": 0.3}], "moment_within_spheres_of_topmost_atoms_μB": [{"V": 0.45}, {"V": 0.1}], "their_moment_within_spheres_in_the_crystal_μB": [{"V": 0.2}, {"V": 0.29}]}, "ground_state": {"method": "r²SCAN", "program": "dft", "energy_above_hull_meV_per_atom": 52, "magnetic_order": "ferromagnetic", "kind_of_order_is_decided_in_this_method": false}, "notes_on_the_results": {"notes": ["The atoms of so soft a crystal can stay where the learned potential left them, with forces under the limit, so the outer atoms' moves are unsure.", "In r²SCAN+U (U = 1 eV on V) the crystal is a metal. Here it's relaxed and cut without the U, which our slabs keep only for closed shells, or for magnets with a clear gap. The slab's d or f electrons may still have settled in other orbitals than the crystal's, which isn't checked directly.", "The remaining notes are on the crystal's structure and ground state.", "The magnetic order is undecided, since the lowest states are too close to rank with confidence.", "The ground state's Fermi level lies about 0.9 eV above a gap of about 1.3 eV, with 2 electrons between them for every 22 atoms."]}, "run_times": {"this_property": ["The learned potential PET-OMat, first guess at the structure, which DFT may not use (22 atoms): 11 s on 4 vCPUs (AMD EPYC).", "The learned potential PET-OMat, screening and relaxations of candidate slabs, 5 runs: from 10 s (at most 96 atoms) to 8.1 min (at most 96 atoms, 12 faces) on 16 vCPUs, summing to 18 min.", "r²SCAN relaxation in a fixed cell, 4 runs (spin-polarised, cell with vacuum): from 3.2 min (44 atoms, 40 k-points, 7 steps) to 34 min (132 atoms, 12 k-points, 35 steps) on 16 vCPUs (AMD EPYC), summing to 52 min.", "r²SCAN single point, 8 runs (spin-polarised): from 2.7 min (44 atoms, 90 k-points, cell with vacuum) to 7.7 min (132 atoms, 24 k-points, cell with vacuum) on 16 vCPUs, summing to 40 min.", "r²SCAN single point with band energies (132 atoms, 24 k-points, bands at 14 k-points, spin-polarised, cell with vacuum): 13 min on 16 vCPUs (AMD EPYC).", "Together these used 33 vCPU-hours.", "These runs were for 4 cuts of its faces together."]}}